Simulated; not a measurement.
{"formula": "CeMg12", "space_group": "I4/mmm", "property": "a calculation that gave no result", "of": {"calculation": "harmonic phonons", "settings": {"functional": "r2SCAN", "listed": true, "wide": true}}, "method": {"name": "harmonic phonons, for the crystal as relaxed in r²SCAN", "program": "dft"}, "notes": ["The remaining notes are on the crystal's structure and ground state.", "r²SCAN leaves the 4f electron of trivalent Ce at the Fermi level, which can make an insulator a metal. A partly filled 4f shell has several states in r²SCAN, and a calculation can end in one that is up to 0.1 eV per atom above the lowest.", "r²SCAN can give a metal moments that are too large, or that the real one lacks, and can choose the wrong order."], "caution": "The crystal's structure or ground state is in some doubt; see the notes after the results.", "structure": {"cell": {"a": 10.303, "c": 5.894}, "sites": [["Ce", "2a", 0, 0, 0], ["Mg", "8f", 0.25, 0.25, 0.25], ["Mg", "8i", 0.3524, 0, 0], ["Mg", "8j", 0.2862, 0.5, 0]], "relaxed_in": "r²SCAN", "starting_structure": "a calculated one from the Materials Project"}, "ground_state": {"method": "r²SCAN", "program": "dft", "energy_above_hull_meV_per_atom": 0, "magnetic_order": "antiferromagnetic", "kind_of_order_is_decided_in_this_method": false}, "notes_on_the_results": {"notes": ["No spectrum is given, since one of its calculations didn't finish.", "The remaining notes are on the crystal's structure and ground state.", "The magnetic order is undecided, since the lowest states are too close to rank with confidence."]}, "run_times": {"this_calculation": ["r²SCAN single point, 4 runs (26 atoms, 180 k-points, spin-polarised): 6.2 to 42 min each on 16 vCPUs (Intel Xeon), summing to 89 min.", "r²SCAN single point, 18 runs (26 atoms, 180 k-points, spin-polarised): 14 min to 1.9 h each on 32 vCPUs (Intel Xeon), summing to 17 h.", "r²SCAN single point, with its SCF unconverged, 37 runs (spin-polarised): from 28 min (26 atoms, 180 k-points) to 4.2 h (52 atoms, 90 k-points) on 16 vCPUs (Intel Xeon), summing to 46 h.", "r²SCAN single point, unfinished (52 atoms, 90 k-points, spin-polarised): 5.0 h on 16 vCPUs (Intel Xeon).", "Together these used 1375 vCPU-hours."]}}